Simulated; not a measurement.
{"formula": "Zr6CoP2", "space_group": "P-62m", "property": "Bader charges", "method": {"name": "r²SCAN, with Bader's analysis of the density", "program": "our DFT code", "known_error": "In our tests on over 100 crystals, our DFT code's and VASP's mean charges of an element differed by 0.01 e in the median, and by about 0.3 e at most, in perchlorates, where our DFT code's match a calculation with all the electrons."}, "notes": ["A Bader charge is not an oxidation state: in a salt it's usually smaller, and in an alloy it also counts how the atoms share the space.", "Our own script averages the atoms' charges, and gives any maximum of the density on a bond between two like atoms of a non-metal or metalloid to those atoms.", "Electrons between the atoms, as in an electride, count as an atom's unless the density has a maximum there.", "The remaining notes are on the crystal's structure and ground state.", "r²SCAN puts the magnetic metals Cr, Fe and Co too low in energy beside many of their compounds, so one that has been made can seem unstable, most of all where that element is among its competing phases."], "values": {"mean_charges_e": {"Zr": 1.0, "Co": -2.06, "P": -1.97}, "mean_basin_volumes_Å3": {"Zr": 16.6, "Co": 20.2, "P": 23.4}}, "structure": {"cell": {"a": 7.36, "c": 3.557}, "sites": [["Zr", "3f", 0.4179, 0, 0], ["Zr", "3g", 0.7504, 0, 0.5], ["Co", "1a", 0, 0, 0], ["P", "2d", "1/3", "2/3", 0.5]], "relaxed_in": "r²SCAN", "starting_structure": "a calculated one from the Alexandria database"}, "ground_state": {"method": "r²SCAN", "program": "our DFT code", "energy_above_hull_meV_per_atom": 49, "magnetic_order": "none"}, "run_times": {"this_property": ["Our DFT code, r²SCAN single point with Bader charges (9 atoms, 686 k-points): 41 s on 4 vCPUs (AMD EPYC)."]}}